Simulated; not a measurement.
{"formula": "Zr3Ta2C5", "space_group": "R-3m", "property": "plasma frequency and Fermi velocity", "method": {"name": "r²SCAN", "program": "The DFT code and BoltzTraP2 26.3.1", "known_error": "In our tests on 28 metals, its plasma frequencies missed the measured ones by 13% in the median and were mostly too high, most of all in the magnets Fe and FeSn, at 1.7 and 2.6 times the measured."}, "notes": ["BoltzTraP2 interpolated the bands from 515 irreducible k-points. The sums over the Fermi surface are at 300 K, without spin–orbit coupling. The plasma frequency is Drude's, unscreened. All electrons are taken to have one mean free path λ, which isn't calculated. Correlations that make electrons heavier are left out."], "values": {"plasma_frequency_eV": 5.02, "rms_fermi_velocity_1e5_m_per_s": 6.83, "resistivity_times_mean_free_path_1e-16_ohm_m2": 14.1}, "structure": {"cell": {"a": 3.25, "c": 39.999}, "sites": [["Zr", "3a", 0, 0, 0], ["Zr", "6c", 0, 0, 0.2008], ["Ta", "6c", 0, 0, 0.3995], ["C", "3b", 0, 0, 0.5], ["C", "6c", 0, 0, 0.0972], ["C", "6c", 0, 0, 0.2984]], "relaxed_in": "r²SCAN", "starting_structure": "a calculated one, made by putting other elements into a structure from the Materials Project or the Crystallography Open Database and relaxing it with the learned potential PET-OMat"}, "ground_state": {"method": "r²SCAN", "program": "dft", "energy_above_hull_meV_per_atom": 6, "magnetic_order": "none"}, "notes_on_the_results": {"notes": ["On their own k-mesh, these sums have 0.25 states per eV and atom at the Fermi level.", "The resistivity times λ is 14.0 × 10⁻¹⁶ Ω m² in the ab plane and 14.3 along c, with a harmonic mean of 14.1."]}, "run_times": {"this_property": ["r²SCAN single point with band energies (10 atoms, 361 k-points, bands at 72 k-points): 11 s on 4 vCPUs (AMD EPYC).", "r²SCAN single point with band energies, 4 runs (10 atoms, 361 k-points): from 7 s (bands at 165 k-points) to 11 s (bands at 515 k-points) on 16 vCPUs (AMD EPYC), summing to 36 s.", "BoltzTraP2, band interpolation and Boltzmann transport, 3 runs (10 atoms, 7 bands): from 9 s (165 irreducible k-points) to 14 s (515 irreducible k-points) on 4 vCPUs (AMD EPYC), summing to 33 s.", "Together these used 13 vCPU-minutes."]}}